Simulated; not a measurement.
{"formula": "Cu7Mn11O24", "space_group": "P1", "property": "relaxed structure and formation energy", "method": {"name": "r²SCAN+U (U = 1.7 eV on Mn)", "program": "dft", "known_error": "On oxides and halides with a U in our tests, it missed measured formation enthalpies by 0.03 eV per atom and volumes by 1% on average. Its competing phases and elements may have used any of our builds. Put on one zero, their energies agreed within 0.13 meV per atom in nine of ten, but about one magnetic run in fifty ended in another state."}, "notes": ["The hull is built from a list of measured and predicted phases of these elements, in the same method. Most of those were relaxed by a learned potential and then loosely by DFT, which in a few left the potential's cell as it was.", "The energies of the metals with a U, and of O₂, F₂ and Cl₂, each have a shift that is fitted to measured formation enthalpies.", "The states at the Fermi level are averaged over about 0.1 eV.", "A label such as Cu1 counts that element's sites, in the structure's order.", "The formation energy is relative to fcc Cu, Mn's fitted energy and O₂'s fitted energy.", "r²SCAN binds monovalent Cu in oxides too weakly against divalent Cu and the metal, by about 0.1 eV for each Cu atom in our test against measurement. So it makes Cu₂O unstable against CuO and Cu, though the real one is stable.", "r²SCAN+U can choose the wrong magnetic order, or give one to a crystal that really has none."], "caution": "Some of these results are doubtful; see the notes after them.", "structure": {"cell": {"a": 5.976, "b": 8.193, "c": 10.138, "alpha": 66.13, "beta": 75.83, "gamma": 89.93}, "sites": [["Cu", "1a", 0, 0, 0], ["Cu", "1a", 0.0934, 0.9619, 0.3251], ["Cu", "1a", 0.2394, 0.3716, 0.9997], ["Cu", "1a", 0.4191, 0.2914, 0.6679], ["Cu", "1a", 0.597, 0.7094, 0.3342], ["Cu", "1a", 0.7616, 0.6292, 0.9975], ["Cu", "1a", 0.9102, 0.0475, 0.6678], ["Mn", "1a", 0.0138, 0.5057, 0.4963], ["Mn", "1a", 0.166, 0.6696, 0.6667], ["Mn", "1a", 0.1836, 0.6701, 0.1614], ["Mn", "1a", 0.3291, 0.8339, 0.834], ["Mn", "1a", 0.3443, 0.3382, 0.3289], ["Mn", "1a", 0.4982, 1.0025, 0.5003], ["Mn", "1a", 0.5009, 1.0017, 0], ["Mn", "1a", 0.6658, 0.6667, 0.6677], ["Mn", "1a", 0.666, 0.1659, 0.1655], ["Mn", "1a", 0.8318, 0.3326, 0.834], ["Mn", "1a", 0.8444, 0.3356, 0.3283], ["O", "1a", 0.0091, 0.7364, 0.5102], ["O", "1a", 0.0311, 0.273, 0.4757], ["O", "1a", 0.0431, 0.7589, -0.005], ["O", "1a", 0.1581, 0.4373, 0.6596], ["O", "1a", 0.186, 0.4293, 0.1749], ["O", "1a", 0.1726, 0.8987, 0.6782], ["O", "1a", 0.1952, 0.9132, 0.1444], ["O", "1a", 0.3364, 0.5751, 0.3204], ["O", "1a", 0.3239, 0.6039, 0.8225], ["O", "1a", 0.3472, 0.0632, 0.8419], ["O", "1a", 0.369, 0.1013, 0.327], ["O", "1a", 0.4804, 0.7624, 0.999], ["O", "1a", 0.4791, 0.7526, 0.5217], ["O", "1a", 0.5016, 0.246, 0.4851], ["O", "1a", 0.506, 0.2309, 0.0089], ["O", "1a", 0.6271, 0.902, 0.6746], ["O", "1a", 0.655, 0.3979, 0.1832], ["O", "1a", 0.653, 0.9388, 0.1582], ["O", "1a", 0.687, 0.4303, 0.6702], ["O", "1a", 0.8044, 0.0853, 0.8553], ["O", "1a", 0.8246, 0.1024, 0.3219], ["O", "1a", 0.8559, 0.5849, 0.8108], ["O", "1a", 0.8821, 0.5802, 0.3228], ["O", "1a", 0.9559, 0.2417, 1.0066]], "relaxed_in": "r²SCAN+U (U = 1.7 eV on Mn)", "before_relaxation": {"source": "a calculated one from the Materials Project", "space_group": "P1", "cell": {"a": 6.064, "b": 8.356, "c": 10.368, "alpha": 66.24, "beta": 74.95, "gamma": 89.8}, "sites": [["Cu", "1a", 0, 0, 0], ["Cu", "1a", 0.0831, 0.9575, 0.33], ["Cu", "1a", 0.2428, 0.3738, 0.9995], ["Cu", "1a", 0.4133, 0.2876, 0.6704], ["Cu", "1a", 0.5859, 0.7113, 0.3294], ["Cu", "1a", 0.757, 0.6275, 0.9998], ["Cu", "1a", 0.9104, 0.0404, 0.6709], ["Mn", "1a", 0.0014, 0.4998, 0.5], ["Mn", "1a", 0.1642, 0.6667, 0.6663], ["Mn", "1a", 0.172, 0.6664, 0.1662], ["Mn", "1a", 0.3279, 0.8316, 0.8349], ["Mn", "1a", 0.3326, 0.3335, 0.3326], ["Mn", "1a", 0.4935, 0.9997, 0.4999], ["Mn", "1a", 0.4998, 0.9997, 0.0001], ["Mn", "1a", 0.6631, 0.666, 0.6671], ["Mn", "1a", 0.6659, 0.1669, 0.1653], ["Mn", "1a", 0.8307, 0.3327, 0.8341], ["Mn", "1a", 0.8329, 0.3324, 0.3332], ["O", "1a", 0.0013, 0.7321, 0.5121], ["O", "1a", 0.0113, 0.2681, 0.4827], ["O", "1a", 0.0315, 0.7542, 0.0013], ["O", "1a", 0.1481, 0.4305, 0.6629], ["O", "1a", 0.1741, 0.4233, 0.179], ["O", "1a", 0.1754, 0.8999, 0.6735], ["O", "1a", 0.1868, 0.9109, 0.1505], ["O", "1a", 0.3203, 0.5715, 0.3279], ["O", "1a", 0.3263, 0.6017, 0.8203], ["O", "1a", 0.3344, 0.0617, 0.8474], ["O", "1a", 0.3552, 0.0966, 0.3309], ["O", "1a", 0.4827, 0.7621, 0.9978], ["O", "1a", 0.4846, 0.7534, 0.5161], ["O", "1a", 0.4908, 0.2418, 0.4887], ["O", "1a", 0.5121, 0.235, 0.0051], ["O", "1a", 0.6348, 0.9027, 0.6686], ["O", "1a", 0.6536, 0.3972, 0.1844], ["O", "1a", 0.6656, 0.9373, 0.1526], ["O", "1a", 0.6811, 0.4273, 0.6721], ["O", "1a", 0.8113, 0.0881, 0.8498], ["O", "1a", 0.8151, 0.0977, 0.3269], ["O", "1a", 0.8448, 0.5819, 0.8153], ["O", "1a", 0.8582, 0.5713, 0.3341], ["O", "1a", 0.9682, 0.2457, 0.9998]]}}, "values": {"formation_energy_eV_per_atom": -1.588, "energy_above_hull_meV_per_atom": 26, "band_gap_eV": 0.0, "states_at_fermi_level_per_eV_per_atom": 0.18, "unenhanced_sommerfeld_coefficient_mJ_per_K2_per_mol_of_atoms": 0.43, "density_g_per_cm3": 5.44, "volume_Å3_per_atom": 10.42, "magnetic_order": "ferrimagnetic", "kind_of_order_is_decided_in_this_method": false, "net_moment_μB_per_formula_unit": 36.0, "dimensions_of_bonding": 3, "is_polar": true, "nearest_neighbours_Å": {"Mn–O": 1.89, "Cu–O": 1.94}, "neighbours": {"Cu1": "6 O at 2.00 to 2.20 Å [CuO₆ octahedron, uneven bonds, angles 80 to 100°]", "Cu2, Cu3 and Cu4": "4 O at 1.94 to 2.01 Å [CuO₄ tetrahedron, angles 105 to 114°]", "Cu5, Cu6 and Cu7": "4 O at 1.96 to 2.04 Å [CuO₄ tetrahedron, angles 102 to 116°]", "Mn1, Mn6, Mn8, Mn10 and Mn11": "6 O at 1.93 to 2.20 Å [MnO₆ octahedron, uneven bonds, angles 80 to 100°]", "Mn2, Mn3, Mn4, Mn5, Mn7 and Mn9": "6 O at 1.89 to 2.01 Å [MnO₆ octahedron, angles 82 to 97°]", "O1, O2 and O9": "3 Mn at 1.93 to 2.18 Å and 1 Cu at 1.97 to 2.03 Å", "O3, O7, O20 and O24": "2 Mn at 1.93 to 1.96 Å and 2 Cu at 1.97 to 2.02 Å", "O4, O5, O6, O8, O14, O15 and O19": "3 Mn (2 at 1.91 to 1.94 and 1 at 2.16 to 2.19 Å) and 1 Cu at 1.96 to 1.98 Å", "O10 and O18": "2 Mn at 1.89 to 1.93 Å and 2 Cu (1 at 1.94 to 1.96 and 1 at 2.20 Å)", "O11, O12, O13, O16, O17, O22 and O23": "3 Mn at 1.95 to 2.01 Å and 1 Cu at 2.00 to 2.04 Å", "O21": "3 Mn (2 at 1.94 and 1 at 2.20 Å) and 1 Cu at 1.97 Å"}, "shortest_distances_of_other_pairs_Å": {"Mn–Mn": 2.87, "Cu–Mn": 2.89, "Cu–Cu": 3.36}, "lowest_mixture_of_other_formulas": [{"formula": "Mn2O3", "space_group": "Pbca", "share_of_atoms": 0.536, "formation_energy_eV_per_atom": -2.018, "structure_is_from": "the Materials Project"}, {"formula": "CuO", "space_group": "C2/c", "share_of_atoms": 0.309, "formation_energy_eV_per_atom": -0.845, "structure_is_from": "the Materials Project"}, {"formula": "CuMn4O8", "space_group": "Pmn2_1", "share_of_atoms": 0.155, "formation_energy_eV_per_atom": -1.756, "structure_is_from": "our own calculations"}], "energy_above_that_mixture_meV_per_atom": 26}, "notes_on_the_results": {"notes": ["DFT reaches this structure both by itself and after a learned potential has taken the relaxation's first steps. No distortion of lower symmetry was looked for, except any that an order of spins or orbitals brings, so the crystal may be unstable against one.", "Through its 4 to 6 O, each Cu shares edges with 0 to 6 Mn, and corners with 1 to 6 Cu (Cu–O–Cu 115 to 119°) and 0 to 11 Mn. Through its 6 O, each Mn shares edges with 0 to 2 Cu and 4 to 6 Mn, and corners with 6 Cu.", "No other structure of this formula was found to lie lower.", "Occupations of the d shells' natural orbitals, out of 1 for each spin, with U = 1.7 eV on Mn: Mn1, majority 1.00, 0.99 × 2, 0.96, 0.54 and minority 0.23, 0.15, 0.08, 0.06, 0.05; Mn2, majority 0.99 × 3, 0.63, 0.57 and minority 0.29, 0.25, 0.11, 0.10, 0.09; Mn3, majority 0.99 × 3, 0.67, 0.57 and minority 0.27, 0.24, 0.10, 0.09, 0.08; Mn4, majority 0.99 × 3, 0.62, 0.58 and minority 0.28, 0.26, 0.11, 0.10, 0.09. Other sites are left out.", "The electrons with a U may settle in several states, and this is the lowest that a search found in this cell.", "The crystal comes out as a metal with its U, which suits insulators: a U favours moments, and an order of charges or orbitals that would open a gap can be missed."]}, "run_times": {"relaxation_and_ground_state": ["The learned potential PET-OMat, first guess at the structure, which DFT may not use (42 atoms): 13 s on 4 vCPUs (Intel Xeon).", "r²SCAN+U single point, 28 runs (spin-polarised): from 2.8 min (42 atoms, 80 k-points, light settings) to 18 min (84 atoms, 48 k-points, light settings) on 16 vCPUs, summing to 3.6 h.", "r²SCAN+U single point (42 atoms, 36 k-points, spin-polarised): 21 s on one H100 GPU.", "r²SCAN+U single point, 2 runs (spin-polarised, light settings): 14 min (42 atoms, 80 k-points) and 16 min (84 atoms, 40 k-points) on 32 vCPUs.", "r²SCAN+U search for the lowest filling of the orbitals, 2 runs (42 atoms, 8 k-points, spin-polarised, light settings): 2.3 to 10 min each on 4 vCPUs.", "r²SCAN+U search for the lowest filling of the orbitals (42 atoms, 8 k-points, spin-polarised, light settings): 37 s on 16 vCPUs (AMD EPYC).", "r²SCAN+U single point, 10 runs (42 atoms, 36 k-points, spin-polarised): 2.9 to 19 min each on 4 vCPUs, summing to 59 min.", "r²SCAN+U single point, 32 runs (spin-polarised): from 18 s (42 atoms, 18 k-points, light settings) to 10 min (84 atoms, 126 k-points) on 16 vCPUs, summing to 68 min.", "r²SCAN+U relaxation, 2 runs (42 atoms, spin-polarised): 11 s (45 k-points, 8 steps) and 35 s (112 k-points, 20 steps) on one H100 GPU.", "r²SCAN+U relaxation, 3 runs (spin-polarised): from 5.6 min (42 atoms, 252 k-points, 2 steps) to 14 min (84 atoms, 56 k-points, 9 steps) on 16 vCPUs (AMD EPYC), summing to 27 min.", "r²SCAN+U single point, with its SCF unconverged, 2 runs (spin-polarised, light settings): 11 min (42 atoms, 80 k-points) and 34 min (84 atoms, 40 k-points) on 16 vCPUs (AMD EPYC).", "r²SCAN+U single point with band energies, 3 runs (42 atoms, 252 k-points, spin-polarised): from 3.4 min (bands at 7 k-points) to 5.9 min (bands at 157 k-points) on 16 vCPUs (AMD EPYC), summing to 15 min.", "Together these used 121 vCPU-hours and 66 s of an H100."]}}